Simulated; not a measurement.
{"formula": "V4Ni2Rh3", "space_group": "C2/m", "property": "electric field gradients and quadrupole couplings", "method": {"name": "r²SCAN", "program": "our DFT code", "known_error": "In our tests on 74 crystals, none a known magnet or with a U, 83 quadrupole couplings lay typically 10% from the measured ones, but small ones can be far off, and in four salts with nearly degenerate d orbitals Fe's Mössbauer splittings were mostly 1.6 to 3 times too large."}, "notes": ["The gradients are for atoms at rest. Vzz is the tensor's principal value of largest size. A coupling is the size of eQVzz/h, for the isotope's tabulated quadrupole moment Q (Stone, IAEA, INDC(NDS)-0833, 2021). A site's number counts its element's sites in the structure's order.", "The gradient at Ni is less sure than the known error says. In our repeats of gradients over 0.3 × 10²¹ V/m² that passed our other checks, our DFT code's and VASP's sizes differed by over a quarter at 17 of 48 sites of Ni and 12 of 44 of Ir, against 4% of all others.", "The gradients are those of the magnetic state, whose order, uneven filling of the orbitals or slight distortion can give a site a gradient or an asymmetry that the structure's symmetry forbids. Where it makes a site's atoms differ, the largest is given. An NQR line leaves out the hyperfine field of that order, which would split it.", "The remaining notes are on the crystal's structure and ground state.", "r²SCAN can give a metal moments that are too large, or that the real one lacks, and can choose the wrong order."], "caution": "Some of these results are doubtful; see the notes after them.", "structure": {"cell": {"a": 8.355, "b": 3.744, "c": 7.758, "beta": 108.2}, "sites": [["V", "4i", 0.013, 0, 0.3359], ["V", "4i", 0.3328, 0, 0.1114], ["Ni", "4i", 0.3362, 0, 0.782], ["Rh", "2a", 0, 0, 0], ["Rh", "4i", 0.3309, 0, 0.4345]], "relaxed_in": "r²SCAN", "starting_structure": "a calculated one from the Alexandria database"}, "values": {"sites": {"V1": {"Vzz_1e21_V_per_m2": 0.86, "asymmetry": 0.63, "Vzz_axis": "at 64° to its shortest bond (to Rh)", "isotope": "51V", "quadrupole_coupling_size_MHz": 1.08, "highest_NQR_line_MHz": 0.222}, "V2": {"Vzz_1e21_V_per_m2": -1.06, "asymmetry": 0.57, "Vzz_axis": "along its bonds to Ni and Rh", "isotope": "51V", "quadrupole_coupling_size_MHz": 1.33, "highest_NQR_line_MHz": 0.275}, "Ni": {"Vzz_1e21_V_per_m2": 1.85, "asymmetry": 0.17, "isotope": "61Ni", "quadrupole_coupling_size_MHz": 7.25, "highest_NQR_line_MHz": 3.64}, "Rh1": {"Vzz_1e21_V_per_m2": 2.46, "asymmetry": 0.14}, "Rh2": {"Vzz_1e21_V_per_m2": 2.97, "asymmetry": 0.42}}}, "ground_state": {"method": "r²SCAN", "program": "our DFT code", "energy_above_hull_meV_per_atom": 78, "magnetic_order": "antiferromagnetic"}, "notes_on_the_results": {"notes": ["By Löwdin's projections, V1's d orbitals hold 3.89 electrons, and dxy + dx²−y² − (dxz + dyz)/2 − dz² is −0.01, with z along the axis of Vzz; V2's d orbitals hold 3.91 electrons, and dxy + dx²−y² − (dxz + dyz)/2 − dz² is 0.00, with z along the axis of Vzz. These counts move charge from anions to cations, so they compare only between sites with like neighbours, and to about 0.03 electron. A positive imbalance makes Vzz more positive, but uneven p orbitals, which aren't counted, often outweigh it.", "At Ni, Rh1 and Rh2, a coarser mesh of k-points may change the gradient by up to a quarter, or by 0.04 × 10²¹ V/m² where it is small."]}, "run_times": {"this_property": ["Our DFT code, r²SCAN single point with electric field gradients, 2 runs (18 atoms, spin-polarised): 96 s (792 k-points) and 2.3 min (384 k-points) on 16 vCPUs.", "Our DFT code, r²SCAN single point (18 atoms, 384 k-points, spin-polarised): 74 s on 16 vCPUs (AMD EPYC).", "Together these used 83 vCPU-minutes."]}}